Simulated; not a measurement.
{"material": "amorphous ZnSnO₃", "nominal_atomic_percent": {"O": 60.0, "Sn": 20.0, "Zn": 20.0}, "how_its_cells_were_made": "The learned potential PET-MAD-S 1.6 cooled 6 melts of about 100 atoms (starting temperature 3100 to 3600 K) at 67 to 78 K/ps, with its pressure corrected to DFT's, to 45% of their starting temperature, and then to 300 K in a few ps. VASP, in r²SCAN+rVV10 without spin, then relaxed each glass's atoms and volume at 0 K. Springs kept the hot anions from pairing. So fast a quench leaves more disorder than a real glass has, and the composition may really crystallise or unmix.", "cell": "Number 4 of 6. One cell's values scatter about the glass's.", "atoms_in_the_cell": {"O": 60, "Sn": 20, "Zn": 20}, "structure": {"method": "A learned potential's quench, last relaxed in r²SCAN+rVV10 by our DFT code.", "cubic_cell_side_angstrom": 10.661, "positions_angstrom": {"O": [[3.77, 6.89, 3.17], [7.93, 8.45, 0.46], [8.22, 2.96, 3.58], [1.9, 9.95, 1.01], [1.37, 5.31, 0.13], [4.61, 2.51, 6.72], [0.39, 9.6, 5.45], [2.57, 4.23, 3.53], [2.16, 2.26, 5.86], [5.33, 9.8, 7.25], [6.22, 5.36, 2.66], [9.73, 9.74, 2.94], [5.8, 8.08, 5.37], [3.29, 7.4, 0.6], [5.93, 6.54, 0.3], [8.55, 8.58, 5.33], [9.26, 6.83, 2.72], [3.02, 7.65, 6.02], [7.32, 6.4, 7.97], [2.72, 9.53, 4.1], [0.25, 1.58, 3.89], [5.21, 2.7, 3.95], [3.75, 5.16, 9.06], [7.87, 9.32, 8.07], [3.9, 2.3, 9.42], [6.58, 8.08, 2.67], [7.01, 0.17, 2.78], [7.33, 3.48, 6.27], [1.6, 3.36, 8.31], [2.29, 8.54, 8.73], [4.86, 7.25, 8.16], [5.32, 9.56, 10.12], [10.34, 3.75, 5.58], [2.51, 4.97, 6.04], [8.83, 5.52, 0.51], [0.08, 4.45, 2.55], [1.33, 6.33, 7.92], [9.73, 1.6, 1.67], [9.96, 10.31, 10.18], [7.05, 0.67, 0.08], [1.13, 7.47, 2.75], [10.38, 8.84, 7.91], [4.07, 4.11, 0.93], [5.1, 5.01, 5.22], [7.03, 1.33, 7.83], [0.02, 7.74, 0.12], [2.8, 1.44, 3.35], [8.24, 0.62, 5.28], [9.57, 4.87, 7.92], [4.68, 1.44, 1.11], [0.43, 6.85, 5.35], [10.11, 1.1, 7.14], [2.73, 10.56, 6.57], [6.6, 3.9, 9.56], [9.45, 2.73, 9.58], [1.82, 0.83, 9.09], [1.75, 2.51, 0.72], [4.59, 9.71, 2.2], [8.01, 5.57, 4.74], [5.23, 0.06, 4.77]], "Sn": [[1.35, 2.86, 2.64], [2.85, 8.63, 2.23], [4.46, 5.92, 1.5], [3.0, 1.7, 7.68], [10.63, 6.09, 1.35], [6.47, 8.05, 7.32], [7.55, 6.7, 1.54], [4.1, 9.3, 5.7], [4.79, 0.95, 3.0], [0.68, 4.67, 7.0], [3.66, 3.54, 5.11], [2.65, 3.88, 10.11], [6.39, 9.61, 1.15], [1.26, 8.07, 6.89], [8.88, 1.25, 10.65], [1.67, 0.51, 4.86], [9.25, 10.03, 6.66], [8.89, 1.03, 3.37], [6.71, 4.04, 4.36], [10.13, 8.11, 4.07]], "Zn": [[8.24, 5.36, 6.63], [3.49, 6.06, 7.36], [0.25, 1.93, 8.69], [2.92, 0.91, 0.32], [9.52, 4.54, 4.01], [6.22, 3.09, 7.85], [8.99, 2.46, 6.32], [5.54, 6.65, 4.14], [1.05, 9.79, 9.44], [7.04, 9.28, 4.18], [6.3, 0.0, 8.92], [8.58, 4.5, 9.54], [1.66, 6.97, 9.8], [5.73, 5.68, 9.18], [5.46, 2.8, 0.03], [10.61, 9.49, 1.24], [2.14, 6.13, 4.29], [4.04, 8.31, 9.58], [6.21, 0.93, 6.18], [9.1, 8.5, 9.56]]}}, "density": {"method": "The volume that VASP's r²SCAN+rVV10 gave after the learned potential's quench.", "known_error": "It was 4% from the measured density (root mean square) in 45 oxide glasses and dense films.", "g_per_cm3": 6.36}, "thermal_conductivity": {"method": "Calculated by the harmonic theory of Allen and Feldman, in r²SCAN+rVV10 without spin, by our plane-wave PAW DFT code. That relaxed the cell's atoms again at its volume, to 0.003 eV/Å, and found its force constants by perturbation theory, at 500 eV and Γ. They were interpolated to 4×4×4 wavevectors, with the long-ranged forces of the Born charges. A mode's diffusivity sums its couplings to the others by the heat flux, and we gave that sum's delta function a Gaussian's standard deviation of 1 meV, which is four spacings of the lower half of the modes. The modes have Bose–Einstein statistics, and the structure is frozen at every temperature. Anharmonicity, the long free paths of sound waves, any electrons' heat and a film's interfaces are left out.", "known_error": "It usually reads low, and it failed its check on films. For about 55 bulk oxide glasses at room temperature, it gave a median 0.8 of the measured value, and 0.65 to 1.1 for eight in ten. About a quarter of those were measured as diffusivities, which we multiplied by our own heat capacities. For 19 oxide and nitride films the median was 0.8 too, but that range was 0.5 to 1.6, and it predicted the changes between one laboratory's films no better than assuming none. In–Zn and In–Ga–Zn oxides read 0.45 to 0.75, and no oxide of Hf or Zr could be checked. Other temperatures are nearly unchecked, and the cold values can be much lower still, as Si₃N₄'s was at 100 K.", "at_300_k_w_per_m_k": 0.85, "along_x_y_and_z_at_300_k_w_per_m_k": [0.834, 0.85, 0.865], "by_temperature_w_per_m_k": {"100 K": 0.47, "150 K": 0.622, "200 K": 0.727, "250 K": 0.799, "300 K": 0.85, "400 K": 0.911, "500 K": 0.945, "600 K": 0.964}}, "dielectric_response": {"method": "Perturbation theory in r²SCAN+rVV10 by our DFT code, on a shifted 2×2×2 mesh, with the ions' part from the harmonic modes at Γ. One soft mode can dominate that part in a cell.", "known_error": "These weren't themselves checked against measurements. In 356 oxide cells both constants were a median 2% above those of a method in VASP, whose static constant erred by about 25% against measured oxides. That one was 1.6 to 1.8 times too high for five of nine films with much La or Zr, and only 0.4 to 0.6 of the four highest measured constants, those of Nb₂O₅, SrTa₂O₆, LaLuO₃ and a bismuth borate.", "electronic_dielectric_constant": 4.34, "static_dielectric_constant": 16.1, "mean_born_charges_e": {"O": -2.08, "Sn": 4.03, "Zn": 2.21}}, "run_times": ["r²SCAN+rVV10 relaxation, perturbation theory with a field and Allen–Feldman sums in our DFT code (100 atoms): 642 s on 16 vCPUs (AMD EPYC)."]}